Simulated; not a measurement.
{"formula": "CoRh2S4", "space_group": "Fd-3m", "property": "quasiparticle band gap", "method": {"name": "G₀W₀ from r²SCAN, without phonons or spin–orbit coupling, but for the values that name the coupling", "program": "VASP 6.6.1", "known_error": "In our tests on 16 magnetic insulators of 3d metals, G₀W₀ from r²SCAN missed the measured gap, mostly an optical one, by 0.35 eV on average and by 1.1 at worst, and was usually too narrow."}, "notes": ["VASP gives the quasiparticle levels, in the ground state's magnetic order, and our own scripts extrapolate them in k-points and basis and interpolate them between k-points.", "Coordinates of k are in the reciprocal axes of the conventional cell.", "The remaining notes are on the crystal's structure and ground state.", "r²SCAN's large moments can open a gap in a chalcogenide or pnictide of Fe, Co or Ni that is really a metal, as FeSe is, though a real gap may also be over twice as wide.", "r²SCAN can choose the wrong magnetic order, or give one to a crystal that really has none."], "structure": {"origin_choice": 2, "cell": {"a": 9.822}, "sites": [["Co", "8a", 0.125, 0.125, 0.125], ["Rh", "16d", 0.5, 0.5, 0.5], ["S", "32e", 0.2589, 0.2589, 0.2589]], "relaxed_in": "r²SCAN", "starting_structure": "a calculated one from the Materials Project"}, "values": {"band_gap_eV": 0.6, "gap_type": "indirect", "valence_top_at": "W", "conduction_bottom_at": "near k = (1, 0.08, 0.08)", "least_direct_gap_eV": 0.66, "least_direct_gap_at": "near k = (1, 0.17, 0)", "numerical_error_eV": 0.06, "band_gap_with_spin_orbit_eV": 0.57, "band_gap_in_r²SCAN_eV": 0.48, "quasiparticle_weight_at_valence_top": 0.71, "quasiparticle_weight_at_conduction_bottom": 0.7}, "ground_state": {"method": "r²SCAN", "program": "our DFT code", "energy_above_hull_meV_per_atom": 0, "band_gap_eV": 0.47, "magnetic_order": "antiferromagnetic"}, "notes_on_the_results": {"notes": ["At their nearest, the two edges' k-points lie 0.27 Å⁻¹ apart.", "By their charge within the atoms' spheres, at the nearest k-points that were calculated, the states at the top are 41% Rh d and 29% S p, and those at the bottom 36% Rh d and 22% Co d. In these runs r²SCAN's own gap is 0.48 eV. The electrons' permittivity ε∞, in the RPA on r²SCAN's orbitals, is 23.3 on the finest mesh, and 26.3 on the one before. The quasiparticles' weights Z are 0.71 at the top and 0.70 at the bottom.", "Convergence: meshes of 4, 32 and 64 k-points, with the screening and the empty bands cut off at 100 eV, put the two edge states 0.79 eV apart. Extrapolating the mesh changes that by 0.00 eV, and extrapolating the basis by −0.19 eV. These steps are numerical, and only their sum is G₀W₀'s gap. The basis's effect was found on a coarse mesh, with cutoffs of up to 350 eV, and carried to these states by a fit on their orbitals. The gap's numerical error is about ±0.06 eV, mostly from the basis.", "With spin–orbit coupling and the spins along c, the gap is 0.57 eV. The shifts are those of like states in self-consistent r²SCAN+U, at the edges' k-points and others near them in energy. That run has a U of 4 eV, starts from the collinear filling of the d orbitals, and tries no other."]}, "run_times": {"this_property": ["VASP, G₀W₀@r²SCAN quasiparticle energies with their ground state, 2 runs (14 atoms, 608 bands, 100 eV screening cutoff, spin-polarised): 2.5 min (1 k-point) and 5.1 min (4 k-points) on 16 vCPUs (Intel Xeon).", "VASP, G₀W₀@r²SCAN quasiparticle energies with their ground state, 4 runs (14 atoms, spin-polarised): from 10 min (1 k-point, 2,336 bands, 260 eV screening cutoff) to 70 min (4×4×4 k-mesh, 608 bands, 100 eV screening cutoff) on 32 vCPUs, summing to 2.2 h.", "VASP, r²SCAN+U band energies with and without spin–orbit coupling, including ground states in r²SCAN and r²SCAN+U (14 atoms, 1 k-point, spin-polarised): 15 min on 16 vCPUs (Intel Xeon).", "Together these used 76 vCPU-hours."]}}